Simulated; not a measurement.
{"formula": "CaIr5P2", "space_group": "Immm", "property": "optical response and colour of a metal", "method": {"name": "r²SCAN", "program": "dft", "known_error": "In our tests on 21 metals, its reflectance near 633 nm missed the measured one by 4 percentage points in the median, but by 19 to 28 in copper, TiN and AuAl₂, and in an earlier test by 38 in VN."}, "notes": ["The spectrum is that of independent particles, without local fields or spin–orbit coupling. The free electrons' damping isn't calculated, but taken as 0.1 eV. The transitions between bands are smeared by 0.1 eV, and their lifetimes, which would smooth peaks and dips, are left out.", "A reflectance is a flat surface's at normal incidence, and the colour is that of its mirror reflection in daylight. They and ε are means over polarisations. The film is free-standing and has that mean ε, and the sunlight is AM1.5G. The sphere is far smaller than the wavelength, and a value for a range is a mean over photon energy.", "The lowest plasmon is taken as the first energy at which ε₁ rises through zero with an ε₂ under 2, or under 5 if that zero is sharp. The strongest peak of energy loss can lie far higher. Over 8 eV ε₁ often grazes zero, so the plasmon can be many eV wide, and another zero could have counted. Its energy hasn't been tested against measurement."], "structure": {"cell": {"a": 3.915, "b": 6.809, "c": 9.3}, "sites": [["Ca", "2a", 0, 0, 0], ["Ir", "2d", 0.5, 0, 0.5], ["Ir", "8l", 0, 0.2035, 0.351], ["P", "4j", 0.5, 0, 0.2534]], "relaxed_in": "r²SCAN", "starting_structure": "a calculated one from the Alexandria database"}, "values": {"unscreened_plasma_energy_of_free_electrons_eV": 3.87, "least_unscreened_plasma_energy_over_polarisations_eV": 3.22, "polarisation_of_plasmon_and_onset": "along a", "lowest_plasmon_eV": 20.81, "interband_onset_eV": null, "reflectance_percent": {"450 nm": 49, "550 nm": 58, "633 nm": 54, "650 nm": 53}, "permittivity_at_633_nm": {"ε1": 8.0, "ε2": 26}, "interband_ε2": {"0.5 eV": 53, "0.75 eV": 23, "1 eV": 20, "1.25 eV": 28, "1.5 eV": 24, "2 eV": 27, "3 eV": 15, "5 eV": 8.6}, "colour_CIELAB": {"L*": 80, "a*": -3, "b*": 7, "C*": 8}, "sunlight_absorbed_by_an_opaque_piece_percent": 44, "daylight_through_a_10_nm_film_percent": 18, "width_of_hyperbolic_range_eV": 0.0, "absorption_of_a_small_sphere_in_water_um2_per_um3": {"400 to 700 nm": 13, "700 to 1350 nm": 5.1}, "mean_interband_ε2_from_800_to_2500_nm": 27}, "ground_state": {"method": "r²SCAN", "program": "dft", "energy_above_hull_meV_per_atom": 58, "magnetic_order": "none"}, "notes_on_the_results": {"notes": ["The free electrons' plasma energy is 3.87 eV (4.3 along a, 4.0 along b and 3.2 along c). The plasmon is given for light polarised along a, where the crystal conducts best. That polarisation's ε₁ first rises through zero at 0.99 eV, but with an ε₂ of 19 that is too damped to count as a plasmon. The lowest zero that is sharp, or has little loss, is the plasmon at 20.81 eV.", "Up to 8 eV, the mean ε₂ of the transitions between bands has a local peak of 28 at 1.3 eV. For light polarised along a, the ε₂ of the transitions between bands is already over 1 at 0.3 eV, the lowest energy that is looked at, so no onset is given. A clear window, in which it stays under 1 just above the plasmon, is looked for only where the plasmon lies under 5 eV.", "At 633 nm, depending on the polarisation, it reflects 52% along a, 60% along b and 51% along c, a contrast of 8 points by the unrounded values.", "The absorption of a small sphere of it in water has no strong, clear peak between 0.5 and 5 eV, but rises to 54 μm² per μm³ by 5 eV. The sphere's plasmon needs ε₁ near −3.5 and a small ε₂.", "From 2.69 eV to 5.34 eV, ε₁ is negative for one polarisation and positive for another, and that is the widest of several such stretches. But to count as hyperbolic it has to be larger in size than ε₂ in both, and no such range is 0.05 eV wide. Within that stretch it comes nearest at 3.15 eV, where ε is 3.3 + 14i along a, −4.0 + 17i along b and 0.35 + 13i along c."]}, "run_times": {"this_property": ["r²SCAN single point with independent-particle optics (8 atoms, 540 k-points, 270-point k-mesh for the optics, 122 bands, k·p interpolation between the k-points): 95 s on 4 vCPUs (AMD EPYC)."]}}